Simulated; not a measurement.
{"formula": "CrTeSe", "space_group": "P2_1/m", "property": "one free layer's structure and bands, and the energy to peel it off the crystal", "method": {"name": "r²SCAN+rVV10", "program": "dft", "known_error": "Layers with moments or a Hubbard U are all but untested against measurement, and in our tests of r²SCAN+rVV10 on others its exfoliation energies lay within the wide scatter of measurements for three crystals and 35% under the one measurement for a fourth, and of gapless layers only graphene has been compared, whose work function it put 0.3 eV too low."}, "notes": ["Energies are for each Å² that the layer has in the crystal.", "The layer's values leave out spin–orbit coupling.", "The free layer keeps the order of spins that it has within the crystal, and no other was tried.", "r²SCAN can give a metal moments that the real one lacks, so the layer's may be false, and so may the bands that it has with them.", "The shortest contact between the crystal's layers is Te–Te.", "The layer was relaxed with about 14 Å of vacuum between its images, keeping its symmetry, and wasn't tested for distortions or unstable vibrations. Its cell is converged to about 0.3% by its stress, with any steps made between relaxations in fixed cells.", "The space group and the ground state are the bulk crystal's, as are the sizes of the errors in the later notes, though their warnings about the method hold for the layer too.", "The remaining notes are on the crystal's structure and ground state.", "Without a U, r²SCAN+rVV10 can turn an insulating sulfide or selenide with moments into a metal, as r²SCAN did GaV₄S₈ in our tests, though most such metals had no gap in HSE06 either.", "r²SCAN+rVV10 can give a metal moments that are too large, or that the real one lacks, and can choose the wrong order.", "r²SCAN's large moments on Cr made several metals' volumes over 5% too large in our tests."], "caution": "Some of these results are doubtful; see the notes after them.", "values": {"exfoliation_energy_meV_per_Å2": 24.8, "exfoliation_energy_meV_per_atom": 98, "exfoliation_energy_without_relaxing_the_layer_meV_per_Å2": 33.5, "layer_band_gap_eV": 0.0, "layer_states_at_fermi_level_per_eV_per_atom": 0.39, "layer_work_function_eV": 5.56, "layer_magnetic_order": "ferromagnetic", "layer_net_moment_μB_per_formula_unit": 2.59, "layer_thickness_between_outermost_nuclei_Å": 3.39, "layer_strain_when_freed_percent": {"least": -7.1, "greatest": -0.9}, "layer_spacing_in_the_crystal_Å": 5.9, "shortest_contact_between_layers_Å": 3.59}, "structure": {"free_layer": {"layer_group_in_its_standard_setting": "p2_1/m11", "cell": {"a": 3.381, "b": 6.424, "gamma": 90.0}, "columns": ["element", "x", "y", "height_Å", "moment_within_its_sphere_μB"], "atoms": [["Cr", 0.25, 0.7751, -0.078, 2.75], ["Cr", 0.75, 0.2249, 0.078, 2.75], ["Te", 0.25, 0.4295, -1.697, -0.16], ["Te", 0.75, 0.5705, 1.697, -0.16], ["Se", 0.75, 0.9246, -1.535, -0.17], ["Se", 0.25, 0.0754, 1.535, -0.17]], "relaxed_in": "r²SCAN+rVV10"}, "bulk_crystal": {"cell": {"a": 6.482, "b": 3.641, "c": 5.901, "beta": 89.52}, "sites": [["Cr", "2e", 0.2184, 0.25, 0.0087], ["Te", "2e", 0.5717, 0.25, 0.2497], ["Se", "2e", 0.9201, 0.25, 0.7508]], "relaxed_in": "r²SCAN+rVV10", "starting_structure": "a calculated one from the Alexandria database"}}, "ground_state": {"method": "r²SCAN+rVV10", "program": "dft", "energy_above_hull_meV_per_atom": 68, "magnetic_order": "ferromagnetic"}, "notes_on_the_results": {"notes": ["The layer's energy falls unusually far as it relaxes. That may mean that its electrons have settled in another state than the crystal's, and then its values are false.", "The remaining notes are on the crystal's structure and ground state.", "The crystal's relaxation moved far from the starting structure."]}, "run_times": {"this_property": ["r²SCAN+rVV10 single point, 11 runs (6 atoms, spin-polarised): from 12 s (144 k-points, cell with vacuum) to 80 s (1,485 k-points) on 16 vCPUs, summing to 6.9 min.", "r²SCAN+rVV10 relaxation in a fixed cell, 10 runs (6 atoms, 135 k-points, spin-polarised, cell with vacuum): from 15 s (4 steps) to 35 s (6 steps) on 16 vCPUs (AMD EPYC), summing to 3.3 min.", "r²SCAN+rVV10 single point with band energies (6 atoms, 144 k-points, bands at 172 k-points, spin-polarised, cell with vacuum): 23 s on 16 vCPUs (Intel Xeon).", "Together these used 2.8 vCPU-hours."]}}